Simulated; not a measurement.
{"step": "(CH3)2NNH2* → N(CH3)2* + NH2*", "face": "TiN(100)", "about": "Part of a network of reactions for the thermal atomic layer deposition of TiN on itself. The slab was cut from the crystal at rev-vdW-DF2's lattice (a = 4.230 Å), and is 6.4 Å thick, with its lowest 50% of atoms held and N and Ti outermost. In rev-vdW-DF2 it had the lowest surface energy of 6 endings with the film's own formula, of 6 low-index faces that aren't polar, each in its smallest cell. In rev-vdW-DF2's tests of this slab with Cl, CO and an adatom, a finer k-mesh than the energies' moved an energy of adsorption by up to 0.03 eV (1.4%), a wider cell (where the site was the same) by 0.010 eV (0.5%), and more held layers by 0.12 eV (6.2%), where the percentages are of those energies' mean size. Its low work function can bring the program's warning of density in the vacuum, but 7.5 Å more vacuum moved the energies of NH₃, NH₂ and Br by under 0.001 eV (0.1% of their binding). Vibrations are taken on a rigid slab, so by the reduced mass the stretch of a bond to one of its N, other than H's, can be a quarter or more too low.", "method": "Plane-wave PAW DFT in our DFT code. rev-vdW-DF2 made the structures and vibrations, from starts that learned potentials proposed, and r²SCAN+rVV10, optB88-vdW and RPBE are single points on those structures. optB88-vdW is close kin to rev-vdW-DF2, so their agreement shows little, and RPBE has no dispersion, so it binds large fragments too weakly. A star marks what is adsorbed. Each fragment is alone in its cell on a clean face, where a film that grows is crowded and rough. Energies are electronic, with no zero-point energy unless they say so. The slab is Ti48N48, with its lowest 48 atoms held, in a cell of 1.07 nm² by 25 Å, with a dipole correction. Its k-mesh is 2×2 shifted for structures and 3×3 for energies, which are extrapolated from a Gaussian smearing of 0.2 eV. Each energy had a search for lower electronic states. rev-vdW-DF2's also tested for a magnet, and the other methods have spin only where it found one. Wavenumbers are with the slab held still, so by the reduced mass the stretch of a bond to one of its atoms is too low, by up to about half where that atom is much the lighter. Reactants and products are each at their lowest found, and apart, from runs that aren't among those timed here. Free molecules and solids were relaxed in rev-vdW-DF2 too, in cells and meshes of their own, and each method has one cutoff for them and the slab. Atoms count as bonded within 1.22 times the sum of their covalent radii plus 0.1 Å, and hollows of different stacking aren't told apart.", "search": "The learned potential PET-MAD began 18 scans and 40 guesses with the bonds half made, and refined the lowest, which it also tried at 24 other places. Another learned potential climbed from 32 copies of the lowest tops. DFT tried 1 of the lowest paths, and a lower one may exist. Moves between sites and conformers are taken to be faster than the step. One calculator jumped between all these structures, which is the likely cause of any warning on its trajectory's energy.", "known_errors": ["Against 15 barriers of small molecules on Ru, Rh, Ir and NiAl, derived from measurements (three are those of functionals that match molecular beams, one of them RPBE), the mean absolute error was 0.41 eV (46% of the mean size) in rev-vdW-DF2, 0.50 (55%) in r²SCAN+rVV10, 0.35 (39%) in optB88-vdW and 0.16 (18%) in RPBE. On average rev-vdW-DF2 put the 7 from the gas 0.56 eV (77%) too low, the 5 splittings on the surface 0.29 eV (31%) too low and the 3 recombinations 0.28 eV (22%) too high. In rev-vdW-DF2, 29 differences between them of over 0.2 eV (0.87 on average) were 58% off, and 86% had the right sign. So rev-vdW-DF2 missed our pass mark (0.2 eV and 25%, with differences under 50% off and 85% right in sign). RPBE met it. Trends between faces are barely tested. No measured case had a halogen, a precursor or a large ligand, or was on Mo or a silicide.", "A random 162 steps were searched again on PET-MAD alone, about three times as hard and from another seed. In rev-vdW-DF2 its top was over 0.1 eV lower (about 14% of a typical barrier) in 24, and that much higher in 11. Only 10 of the lower ones were converged saddles that lead to the products, and those were at most 0.5 eV lower.", "As a test of the program alone, VASP made r²SCAN+rVV10 single points on the same structures for 1099 steps of smaller fragments without spin. Its barriers differed from our DFT code's by a mean 0.004 eV (0.6% of their mean size), and by at most 0.03."], "outcome": "The top is a saddle that was converged on DFT's forces, with a negative curvature along its mode. DFT relaxations from its two sides gave the structures before and after it. Those could stop at 0.05 eV/Å, so either may be a shelf and no true minimum.", "top_above_the_reactants_eV": {"rev-vdW-DF2": 0.41, "r²SCAN+rVV10": 0.46, "optB88-vdW": 0.35, "RPBE": 0.43, "range": "0.11 eV, 27% of their mean size (0.11 eV without RPBE)"}, "top_above_the_free_molecule_eV": {"rev-vdW-DF2": -0.74, "r²SCAN+rVV10": -0.84, "optB88-vdW": -0.91, "RPBE": 0.4, "range": "1.31 eV, 181% of their mean size (0.17 eV without RPBE)", "signs": "differ, but only by RPBE's"}, "reaction_energy_eV": {"rev-vdW-DF2": -1.31, "r²SCAN+rVV10": -1.6, "optB88-vdW": -1.46, "RPBE": -1.65, "range": "0.34 eV, 23% of their mean size (0.29 eV without RPBE)", "signs": "agree"}, "rates": {"about": "By transition-state theory, at kT/h over the highest in free energy of the top and the two sides, with no tunnelling, diffusion or count of equivalent paths. Where two fragments meet, a constant is per site, and is to be multiplied by both coverages. The adsorbate's atoms vibrate harmonically on a rigid slab, with imaginary modes and those under 50 cm⁻¹ raised to that, which understates the entropy of what is loosely bound.", "°C": [200, 300, 400], "forward": {"rev-vdW-DF2_zero_point_change_to_the_top_eV": -0.1, "rev-vdW-DF2_prefactor_over_the_top_at_300_°C_per_s": "8.1e+12", "log10_rate_constant_per_s": {"rev-vdW-DF2": [9.6, 10.2, 10.7], "r²SCAN+rVV10": [9.1, 9.8, 10.3], "optB88-vdW": [10.2, 10.7, 11.1], "RPBE": [9.4, 10.1, 10.5], "range": [1.1, 0.9, 0.8], "range_without_RPBE": [1.1, 0.9, 0.8]}}, "backward": {"rev-vdW-DF2_zero_point_change_to_the_top_eV": 0.09, "rev-vdW-DF2_prefactor_over_the_top_at_300_°C_per_s": "2.9e+11", "log10_rate_constant_per_s": {"rev-vdW-DF2": [-7.6, -4.3, -2.1], "r²SCAN+rVV10": [-11.3, -7.4, -4.7], "optB88-vdW": [-8.7, -5.2, -2.8], "RPBE": [-11.5, -7.6, -4.8], "range": [3.9, 3.3, 2.7], "range_without_RPBE": [3.7, 3.1, 2.6]}}, "from_the_gas": {"about": "Of an ideal gas that is trapped at every collision, and then either leaves or takes this step, on 15 sites a nm².", "collisions_per_site_and_s_at_10_Pa": [10000.0, 9500.0, 8700.0], "log10_chance_per_collision": {"rev-vdW-DF2": [0.0, 0.0, 0.0], "r²SCAN+rVV10": [0.0, 0.0, 0.0], "optB88-vdW": [0.0, 0.0, 0.0], "RPBE": [-9.1, -8.2, -7.6], "range": [9.1, 8.2, 7.6], "range_without_RPBE": [0.0, 0.0, 0.0]}}}, "in_rev-vdW-DF2": {"apart": {"(CH3)2NNH2*": "N to 1 Ti (×2)", "N(CH3)2*": "N to 1 Ti", "NH2*": "N to 1 Ti"}, "along_the_path": {"before": {"eV_against_the_top_on_the_structures_mesh": -0.36, "parting_N5–N10_Å": 1.49, "bonded": "N to 1 Ti (×2)"}, "top": {"eV_against_the_top_on_the_structures_mesh": 0.0, "parting_N5–N10_Å": 1.82, "bonded": "N to 1 Ti (×2)"}, "after": {"eV_against_the_top_on_the_structures_mesh": -1.62, "parting_N5–N10_Å": 3.26, "bonded": "N to 1 Ti (×2)"}}, "at_the_top": {"bonds_to_the_slab_Å": {"N5–Ti(s)": [2.29], "N10–Ti(s)": [2.21]}, "own_bonds_Å": {"C1–N5": 1.46, "N5–C6": 1.46, "N5–N10": 1.82}, "bader_charge_e": -0.25, "bader_charges_e": {"C1": 0.31, "N5": -0.77, "C6": 0.31, "N10": -0.82}, "work_function_eV": {"clean": 3.17, "with_it": 2.46}, "d_band_centre_of_the_bonded_atoms_when_clean_eV": 0.79, "largest_move_of_a_slab_atom_Å": 0.12, "wavenumbers_cm-1": "532i 72 108 109 194 207 273 277 326 332 403 454 478 871 882 928 990 1062 1117 1154 1176 1360 1378 1411 1424 1432 1447 1478 2872 2877 2941 2943 2976 2979 3313 3417", "structure_Å": "C1 0.00 0.00 2.92; H2 -0.29 0.24 3.96; H3 0.86 -0.70 2.94; H4 -0.84 -0.50 2.42; N5 0.37 1.19 2.17; C6 1.33 1.99 2.92; H7 2.30 1.47 2.94; H8 1.47 2.96 2.42; H9 1.00 2.17 3.96; N10 -1.14 2.20 2.10; H11 -0.87 3.01 2.67; H12 -1.79 1.64 2.67; Ti(s) 0.84 0.88 -0.05; Ti(s) -1.62 2.52 -0.03"}}, "notes": ["No barrier was sought between the gas and its adsorbed state."], "run_times": ["a search for a fragment's poses with the learned potential PET-MAD (108 atoms): 467 s on 16 vCPUs (AMD EPYC).", "a search for a step's saddles with the learned potential PET-MAD (108 atoms): 1,479 s on 16 vCPUs (Intel Xeon).", "rev-vdW-DF2 search for a saddle and its ends in our DFT code, with the learned potential PET-MAD choosing the steps (108 atoms): 1,210 s on 16 vCPUs (Intel Xeon).", "rev-vdW-DF2 relaxation of a slab in our DFT code (96 atoms): 72 s on 16 vCPUs (Intel Xeon).", "rev-vdW-DF2 single point on a slab in our DFT code, with a search for lower electronic states, 3 runs (96 to 108 atoms): 53 to 407 s each on 16 vCPUs (AMD EPYC, Intel Xeon).", "r²SCAN+rVV10 single point on a slab in our DFT code, with a search for lower electronic states, 2 runs (96 to 108 atoms): 141 to 221 s each on 16 vCPUs (AMD EPYC).", "optB88-vdW single point on a slab in our DFT code, with a search for lower electronic states, 2 runs (96 to 108 atoms): 53 to 62 s each on 16 vCPUs (AMD EPYC).", "RPBE single point on a slab in our DFT code, with a search for lower electronic states, 2 runs (96 to 108 atoms): 44 to 125 s each on 16 vCPUs (AMD EPYC, Intel Xeon).", "searches for saddles and their ends with a learned potential, and not DFT (108 atoms): 28 s on one shared H100.", "rev-vdW-DF2 force constants of an adsorbate by finite differences in our DFT code, 2 runs (108 atoms): 797 to 1,155 s each on 16 vCPUs (AMD EPYC, Intel Xeon)."]}